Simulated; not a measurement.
{"property": "formation energy and charge levels of a defect in a 2D semiconductor or insulator", "host": "monolayer WS₂ (2H) under 2% biaxial compression", "formula": "WS2", "defect": "Au on a site of S", "symbol": "Au_S", "series": ["Atoms on a site of S, in monolayer WS₂ under 2% biaxial compression, with what is put in changing", "Au_S in monolayer WS₂, with the biaxial strain changing"], "method": "Plane-wave PAW DFT in our DFT code, on a free-standing monolayer that repeats only in its plane, with no symmetry and no vibrations. r²SCAN+rVV10 made 53 rough relaxations in a cell of 48 sites at one k-point, from different sites, remade bonds, random moves and net spins, and from the lowest neutral shapes among 120 relaxations in a learned potential. The search had no starts from the learned potential PET-MAD. In 3,051 other cases its starts gave a neutral form over 0.1 eV (4% of a typical gap) below the other first starts' in 1.0%, and such a form of another defect in 2.4%. That test covered only neutral states. r²SCAN+rVV10 relaxed the lowest few at each charge in the main cell of 108 sites at Γ, and HSE06, which has no dispersion here, relaxed the lowest few of those, and each charge's shape at the next. r²SCAN+rVV10 also tried HSE06's lowest. rev-vdW-DF2 relaxed only r²SCAN+rVV10's lowest, or failing that HSE06's. Each of these three functionals has its own lattice, which is strained and held. Forces were brought under 0.025 eV/Å. The charges from −2 to +2 were tried. The screened hybrid is a single point on HSE06's structure. It is r²SCAN with a share of exact exchange that follows the sheet's calculated screening, from 7% at short range to 100% at long range. Spin–orbit coupling is only in the values that name it, which are single points with any moment along the normal. Each listed charge's lowest state in the main cell was tested by our DFT code's search for lower electronic states. A charged cell is corrected to a lone defect by our own form of the dielectric-slab correction (after Komsa and others, Phys. Rev. X 4, 031044), with r²SCAN+rVV10's static polarisabilities and the far atoms' potentials.", "lab_check_and_known_error": "This kind missed its lab check for levels, sites and ionisation energies, and passed it for the type of doping. The levels were measured by tunnelling in Mo and W dichalcogenides on substrates, while these sheets are free, and are themselves uncertain by 0.1 to 0.35 eV. With spin–orbit shifts added, HSE06's one-electron levels missed 21 measured depths by 0.30 eV on average (14% of the gap, against a mark of 10%), mostly by being shallower, and ordered 87% of clearly different pairs rightly. Its charge transition levels missed 12 by 0.29 eV (15%), the screened hybrid's by 0.27 (14%), and both ordered only 55% rightly. HSE06 had the measured type of doping in 24 of 26 cases, and the site, shape or spin in 10 of 14, some of them measured on thicker crystals, and two hosts' ionisation energies missed by 3% on average. Before doubtful measurements were set aside those were 25 of 29, 10 of 15 and, for three hosts, 6%. No formation energy was checked against a measurement. In r²SCAN+rVV10, and mostly in Mo and W dichalcogenides, a cell about twice as large moved formation energies and levels by 0.02 eV on average (under 1% of the mean energy or gap), though a shallow carrier's can move by 0.2. In that functional VASP repeated 49 formation energies to 0.02 eV on average (0.7% of their mean size), and 99 levels to under 0.01 eV (0.3% of the gap). In 59 cases from across this kind, a search with three times the starts found an HSE06 state that was over 0.1 eV lower (4% of a typical gap) at 10 of 195 charges, by up to 0.85 eV, though at none in a Mo or W dichalcogenide.", "definitions": "A defect counts as named while its guests stay near their sites and no other atom leaves its own by most of a bond. Other defects of the same atoms, such as swaps, weren't searched in full. Charge transition levels are thermodynamic, between the lowest shapes and spins found at each charge, and include the weakly screened energy of charging a sheet in vacuum. Of the band gaps, only the screened hybrid's and G₀W₀'s have that energy too, so a level just beyond another method's edge (a negative depth) can be inside a free sheet's gap. The screened hybrid's depths can be a few tenths of an eV too large, as its gap is mostly wider than G₀W₀'s and lacks spin–orbit coupling. A substrate or a dielectric would narrow the gap, and make donors and acceptors shallower. A carrier spreads over the cell if its mean weight on the outer half of the atoms is over 60% of that on all. A charge that is only such a carrier isn't counted, and a method that doesn't hold a charge has no value for its levels. A defect that is positive at mid-gap acts as a donor, and one that is negative as an acceptor, while a neutral one may still be a deep trap. There two charges are given where a level lies within 0.1 eV, and a neutral defect's spread carrier counts as given up. The screening length is 2π times the in-plane polarisability. One-electron levels are Kohn–Sham eigenvalues above that method's valence band, aligned by the far atoms with no charge correction. They're among the ten bands on either side of the last filled one, less those that spread over the cell. Without spin or spin–orbit coupling each holds two electrons. HSE06's solid reservoirs have r²SCAN+rVV10's cells, which are scaled to its own minimum unless they hold layers, chains or molecules. In a limit that is rich in one of the host's elements, the monolayer sets the other's, and no further compound is considered. A method in which the monolayer is unstable against its elements has no such limits. Heights count from the bent sheet, and nearest atoms are in Å from the defect's middle, with z along the normal. Moments are Hirshfeld's. A small v is a vacancy.", "notes": ["At the charge +2, r²SCAN+rVV10 didn't hold a further hole at the defect.", "In r²SCAN+rVV10 the level to the charge -2 lies well inside the conduction band, and isn't listed."], "host_values": {"lattice_constants_Å": {"HSE06": [3.096], "r²SCAN+rVV10": [3.107], "rev-vdW-DF2": [3.11]}, "bonds_in_HSE06_Å": {"W–S": [2.39]}, "band_gap_eV": {"HSE06": 2.55, "screened hybrid": 3.12, "r²SCAN+rVV10": 2.11, "rev-vdW-DF2": 1.87, "r²SCAN+rVV10 with spin–orbit coupling": 1.76}, "valence_band_from_the_vacuum_eV": {"HSE06": -6.03, "screened hybrid": -6.36, "r²SCAN+rVV10": -5.87, "rev-vdW-DF2": -5.84, "r²SCAN+rVV10 with spin–orbit coupling": -5.65}, "static_screening_length_in_r²SCAN+rVV10_Å": 36.9, "formation_energy_eV_per_formula_unit": {"HSE06": -2.7, "r²SCAN+rVV10": -2.5, "rev-vdW-DF2": -2.45}}, "formation_energy_when_neutral_eV": {"from fcc Au and α-S": {"HSE06": 3.74, "r²SCAN+rVV10": 3.9, "rev-vdW-DF2": 3.64}, "on the two limits": "They are lower bounds, since a guest's own compounds with the host's elements may form first, which can raise them by several eV.", "W-rich, with Au from fcc Au": {"HSE06": 2.39, "r²SCAN+rVV10": 2.65, "rev-vdW-DF2": 2.42}, "S-rich, with Au from fcc Au": {"HSE06": 3.74, "r²SCAN+rVV10": 3.9, "rev-vdW-DF2": 3.64}}, "charge_with_the_Fermi_level_at_mid_gap": {"HSE06": "0", "screened hybrid": "0", "r²SCAN+rVV10": "0", "rev-vdW-DF2": "0"}, "charges_stable_within_the_gap": {"HSE06": [1, 0, -1], "screened hybrid": [1, 0, -1]}, "charge_transition_levels": [{"transition": "(+1/0)", "from_the_vacuum_eV": {"HSE06": -4.96, "screened hybrid": -4.98, "r²SCAN+rVV10": -4.99, "rev-vdW-DF2": -5.06, "r²SCAN+rVV10 with spin–orbit coupling": -5.0}, "above_the_valence_band_eV": {"HSE06": 1.07, "screened hybrid": 1.38, "r²SCAN+rVV10": 0.88, "rev-vdW-DF2": 0.78, "r²SCAN+rVV10 with spin–orbit coupling": 0.65}, "below_the_conduction_band_eV": {"HSE06": 1.48, "screened hybrid": 1.74, "r²SCAN+rVV10": 1.23, "rev-vdW-DF2": 1.09, "r²SCAN+rVV10 with spin–orbit coupling": 1.11}}, {"transition": "(0/-1)", "from_the_vacuum_eV": {"HSE06": -3.86, "screened hybrid": -3.88, "r²SCAN+rVV10": -3.9, "rev-vdW-DF2": -3.97, "r²SCAN+rVV10 with spin–orbit coupling": -3.91}, "above_the_valence_band_eV": {"HSE06": 2.17, "screened hybrid": 2.48, "r²SCAN+rVV10": 1.97, "rev-vdW-DF2": 1.87, "r²SCAN+rVV10 with spin–orbit coupling": 1.74}, "below_the_conduction_band_eV": {"HSE06": 0.38, "screened hybrid": 0.64, "r²SCAN+rVV10": 0.14, "rev-vdW-DF2": 0.0, "r²SCAN+rVV10 with spin–orbit coupling": 0.02}}], "agreement_of_the_methods": "HSE06, r²SCAN+rVV10 and rev-vdW-DF2 agree on the sign of the formation energy from the elements, and span 0.26 eV, or 7% of the largest. HSE06, screened hybrid, r²SCAN+rVV10 and rev-vdW-DF2 agree on its charge at mid-gap. From the vacuum, the 4 functionals' (+1/0) levels span 0.10 eV, or 4% of HSE06's gap. From the vacuum, the 4 functionals' (0/-1) levels span 0.11 eV, or 4% of HSE06's gap.", "states": [{"charge": 1, "method": "HSE06", "net_spin_μB": 0, "structure": "One Au lies 0.49 Å outwards from a site of S, with 3 W at 2.75 Å.", "Bader_charges_e": ["Au -0.13"], "one_electron_levels_in_the_gap_eV": {"HSE06": ["1.69 (×2): empty, 57% on W, 31% on S, 11% on Au", "2.13: empty, 47% on Au, 30% on W, 23% on S"], "r²SCAN+rVV10 with spin–orbit coupling": ["1.04 (×4): empty", "1.45 (×2): empty"]}, "charge_correction_eV": 0.87, "nearest_atoms": ["Au 0.00 0.00 2.06", "W 0.00 -1.78 -0.03", "W -1.54 0.89 -0.03", "W 1.54 0.89 -0.03", "S 3.07 0.00 1.57", "S 1.53 2.66 1.57", "S -3.07 0.00 1.57", "S -1.54 -2.66 1.57", "S -1.53 2.66 1.57", "S 1.54 -2.66 1.57", "S 0.00 0.00 -1.60"]}, {"charge": 0, "method": "HSE06", "net_spin_μB": 1, "structure": "One Au lies 0.48 Å outwards from a site of S, with 3 W at 2.72, 2.75 and 2.78 Å.", "largest_moments_μB": ["W 0.35", "W 0.24", "Au 0.10"], "Bader_charges_e": ["Au -0.17"], "one_electron_levels_in_the_gap_eV": {"HSE06": ["1.22: up, filled, 57% on W, 31% on S, 12% on Au", "2.01: up, empty, 58% on W, 31% on S, 12% on Au", "2.31: up, empty, 44% on Au, 31% on W, 25% on S", "2.11 (×2): down, empty, 56% on W, 32% on S, 12% on Au", "2.43: down, empty, 41% on Au, 33% on W, 26% on S"], "r²SCAN+rVV10 with spin–orbit coupling": ["1.02: filled", "1.35: empty", "1.39: empty", "1.43: empty", "1.66: empty", "1.75: empty"]}, "nearest_atoms": ["Au 0.00 0.00 2.05", "W -0.02 -1.78 -0.01", "W -1.58 0.83 -0.04", "W 1.59 0.86 -0.06", "S -1.54 2.62 1.56", "S 1.54 -2.66 1.57", "S 1.55 2.62 1.55", "S -1.56 -2.67 1.58", "S 3.09 -0.02 1.57", "S -3.10 -0.04 1.58", "S 0.00 -0.01 -1.59"]}, {"charge": -1, "method": "HSE06", "net_spin_μB": 2, "structure": "One Au lies 0.47 Å outwards from a site of S, with 3 W at 2.75 Å.", "largest_moments_μB": ["W 0.44", "W 0.43", "W 0.43", "Au 0.21"], "Bader_charges_e": ["Au -0.22"], "one_electron_levels_in_the_gap_eV": {"HSE06": ["1.53 (×2): up, filled, 58% on W, 30% on S, 12% on Au", "2.49: up, empty, 43% on Au, 30% on W, 26% on S", "2.47 (×2): down, empty, 55% on W, 38% on S, 7% on Au"], "r²SCAN+rVV10 with spin–orbit coupling": ["1.33 (×2): filled", "1.68: empty", "1.72: empty"]}, "charge_correction_eV": 0.78, "nearest_atoms": ["Au 0.00 0.00 2.03", "W 1.57 0.91 -0.04", "W 0.00 -1.81 -0.04", "W -1.57 0.91 -0.04", "S -1.54 2.67 1.57", "S 1.54 -2.67 1.57", "S 3.08 0.00 1.57", "S -3.08 0.00 1.57", "S -1.54 -2.67 1.57", "S 1.54 2.67 1.57", "S 0.00 0.00 -1.57"], "next_states_found": [{"higher_by_eV": {"HSE06": 0.09}, "net_spin_μB": 0, "structure": "One Au lies 0.48 Å outwards and 0.05 Å sideways from a site of S, with 3 W at 2.74 (×2) and 2.78 Å."}]}], "run_times": ["r²SCAN+rVV10 single point in our DFT code (48 atoms): 15 s on 4 vCPUs (AMD EPYC).", "r²SCAN+rVV10 rough relaxations of the search, up to eight in turn, in our DFT code, 14 runs (48 atoms): 21 to 3,056 s each on 4 vCPUs (AMD EPYC 9755).", "relaxations with a learned potential, and not DFT (48 atoms): 6 s on one shared H100.", "r²SCAN+rVV10 single point in our DFT code, 5 runs (108 atoms): 39 to 138 s each on 16 vCPUs (AMD EPYC 9755, Intel Xeon).", "r²SCAN+rVV10 relaxation in our DFT code, 7 runs (108 atoms): 69 to 170 s each on 16 vCPUs (AMD EPYC 9755, Intel Xeon Platinum 8488C).", "HSE06 single point in our DFT code (108 atoms): 9 s on one H200.", "HSE06 relaxation in our DFT code, 5 runs (108 atoms): 12 to 59 s each on one H100.", "HSE06 search for a lower electronic state in our DFT code, 4 runs (108 atoms): 29 to 64 s each on one H100.", "r²SCAN+rVV10 search for a lower electronic state in our DFT code, 4 runs (108 atoms): 254 to 1,064 s each on 16 vCPUs (AMD EPYC 9755).", "screened hybrid single point in our DFT code (108 atoms): 482 s on 16 vCPUs (AMD EPYC).", "screened hybrid single point with a search for a lower electronic state in our DFT code, 3 runs (108 atoms): 29 to 87 s each on one H100.", "rev-vdW-DF2 single point in our DFT code (108 atoms): 51 s on 16 vCPUs (AMD EPYC 9755).", "rev-vdW-DF2 relaxation with a search for a lower electronic state in our DFT code, 3 runs (108 atoms): 85 to 388 s each on 16 vCPUs (AMD EPYC 9755).", "r²SCAN+rVV10 spin–orbit single point in our DFT code (108 atoms): 10 s on one H100.", "r²SCAN+rVV10 spin–orbit single point with a search for a lower electronic state in our DFT code, 3 runs (108 atoms): 24 to 55 s each on one H100."]}